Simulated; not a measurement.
{"formula": "CaAg(SeO3)2", "space_group": "C2/c", "property": "magnetic ground state among collinear orders", "method": {"name": "r²SCAN", "program": "dft", "known_error": "On insulators without a U in our tests, it told rightly whether a magnet has a net moment or is an antiferromagnet in 124 of 135, missed measured ordered moments by 0.4 μB on average, and gave an order to 9 of 22 that really have none. Its competing phases and elements may have used any of our builds. Put on one zero, their energies agreed within 0.13 meV per atom in nine of ten, but about one magnetic run in fifty ended in another state."}, "notes": ["The moments are spins alone, and a site's is that within a sphere whose radius is about 0.4 of its atom's shortest bond.", "A label such as O1 counts that element's sites, in the structure's order."], "caution": "Some of these results are doubtful; see the notes after them.", "values": {"magnetic_order": "antiferromagnetic", "kind_of_order_is_decided_in_this_method": true, "net_moment_μB_per_formula_unit": 0.0, "site_moments_μB": {"Ag": [0.44, -0.44], "O1": [0.11, -0.11], "O3": [0.1, -0.1]}, "list_of_orders": [{"order": "the ground state's order (spins opposed in none of the Ag–Ag pairs at 4.50 Å, half at 4.99 Å and half at 6.84 Å)", "energy_meV_per_magnetic_atom": -2.1}, {"order": "spins opposed in half of the Ag–Ag pairs at 4.50 Å, none at 4.99 Å and half at 6.84 Å", "energy_meV_per_magnetic_atom": -0.7}, {"order": "spins opposed in half of the Ag–Ag pairs at 4.50 Å, half at 4.99 Å and none at 6.84 Å", "energy_meV_per_magnetic_atom": -0.7}, {"order": "spins opposed in half of the Ag–Ag pairs at 4.50 Å, half at 4.99 Å and all at 6.84 Å", "energy_meV_per_magnetic_atom": -0.6}, {"order": "spins opposed in all of the Ag–Ag pairs at 4.50 Å, half at 4.99 Å and half at 6.84 Å", "energy_meV_per_magnetic_atom": -0.4}, {"order": "parallel spins", "energy_meV_per_magnetic_atom": 0}]}, "structure": {"cell": {"a": 8.685, "b": 10.568, "c": 7.813, "beta": 123.03}, "sites": [["Ag", "4e", 0, 0.1061, 0.25], ["Ca", "4e", 0, 0.7414, 0.25], ["Se", "8f", 0.1954, 0.434, 0.2415], ["O", "8f", 0.0933, 0.121, 0.5649], ["O", "8f", 0.2036, 0.3611, 0.0553], ["O", "8f", 0.2282, 0.4115, 0.7028]], "relaxed_in": "r²SCAN", "starting_structure": "a calculated one from the Alexandria database"}, "ground_state": {"method": "r²SCAN", "program": "dft", "energy_above_hull_meV_per_atom": 66}, "notes_on_the_results": {"notes": ["By their coarse meshes of k-points, the list's energies can be several meV off.", "Spins are parallel out to 4.50 Å, and opposed in half of the Ag–Ag pairs at 4.99 Å and in half at 6.84 Å. The spins form (110) layers 1.3 to 4.7 Å apart, two up and two down.", "This is the lowest state found from 11 collinear starts. The list's distances and energies, per Ag, are from rougher runs with fewer k-points, on the structure relaxed from parallel spins. With the full k-points, and relaxed only where that promised a gain, this state lies 2.1 meV per Ag below parallel spins. Relaxing this order promised next to no gain, so its structure is the one to which the parallel start relaxed. The list leaves out further states, from −0.5 up.", "Without a U, the gap in r²SCAN of a compound with moments on an open d shell can be several times too narrow."]}}